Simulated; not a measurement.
{"formula": "CsIn3Cl8", "space_group": "P-3m1", "property": "band gap", "method": {"name": "HSE06, without phonons or spin–orbit coupling, but for the values that name the coupling", "program": "dft", "known_error": "In our tests on 31 oxides and halides of Zn, Cd, Ga, In, Ge, Sn or Sb, HSE06's gap was nearly always narrower than the measured one, by 0.55 eV on average."}, "structure": {"cell": {"a": 7.48, "c": 10.205}, "sites": [["Cs", "1a", 0, 0, 0], ["In", "1b", 0, 0, 0.5], ["In", "2d", "1/3", "2/3", 0.1919], ["Cl", "2d", "1/3", "2/3", 0.9604], ["Cl", "6i", 0.1618, 0.8382, 0.2747]], "relaxed_in": "r²SCAN+rVV10", "starting_structure": "a calculated one from the Alexandria database"}, "values": {"band_gap_eV": 3.45, "gap_type": "indirect", "valence_top_at": "K", "conduction_bottom_at": "A", "least_direct_gap_eV": 3.71, "least_direct_gap_at": "A", "band_gap_with_spin_orbit_eV": 3.45}, "ground_state": {"method": "r²SCAN+rVV10", "program": "dft", "energy_above_hull_meV_per_atom": 122, "band_gap_eV": 2.89, "magnetic_order": "none"}, "notes_on_the_results": {"notes": ["Spin–orbit coupling doesn't change the gap in r²SCAN on this structure, and so is taken not to change HSE06's."]}, "run_times": {"this_property": ["HSE06 single point with band energies (12 atoms, 18 k-points, bands at 2 k-points): 22 s on 16 vCPUs (Intel Xeon).", "r²SCAN single point, 2 runs (12 atoms): 9 s (18 k-points) and 19 s (100 k-points) on 4 vCPUs (Intel Xeon).", "r²SCAN single point with band energies, 2 runs (12 atoms, 18 k-points): 11 s (bands at 8 k-points) and 18 s (bands at 25 k-points) on 4 vCPUs (Intel Xeon).", "r²SCAN+SOC single point with band energies (12 atoms, 18 k-points, with a search for the band edges over many further k-points): 11 s on 16 vCPUs (Intel Xeon).", "Together these used 13 vCPU-minutes.", "Of these, the runs added for a study of the band edges with spin–orbit coupling (methods run: r²SCAN, r²SCAN+SOC) used 6.7 vCPU-minutes.", "A calculation may also rest on runs that weren't added for it."]}}